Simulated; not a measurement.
{"formula": "SrCa(O2)2", "space_group": "C2", "property": "elastic stiffness", "method": {"name": "r²SCAN, from the stresses under strains of about 1% with the atoms relaxed, at 0 K", "program": "dft", "known_error": "In our tests of r²SCAN on semiconductors and insulators without moments, the bulk modulus was typically 6% from the measured one (167 crystals), and the shear modulus 4%, mostly too high (57)."}, "notes": ["The constants are the independent ones, in Voigt's notation, with x along a and y in the plane of a and b.", "The first three moduli are a polycrystal's, as Hill's means of Reuss's and Voigt's bounds, and they give the sound speeds and the Debye temperature. The hydrostatic bulk modulus is a single crystal's, in the limit of zero pressure. The minimum conductivity is Cahill's estimate of what vibrations alone would carry in the same solid fully disordered, at high temperature, and isn't the crystal's.", "An elastically stable crystal can still have unstable vibrations.", "The remaining notes are on the crystal's structure and ground state.", "The gap in r²SCAN is typically 20 to 30% too narrow, by our tests."], "values": {"bulk_modulus_GPa": 85.6, "shear_modulus_GPa": 39.3, "young_modulus_GPa": 102, "poisson_ratio": 0.3, "elastically_stable": true, "elastic_constants_GPa": {"C11": 151, "C12": 67.9, "C13": 74.2, "C22": 121, "C23": 48.0, "C33": 136, "C44": 47.6, "C55": 49.0, "C66": 33.1, "C15": 3.4, "C25": -13.0, "C35": -4.1, "C46": 1.2}, "density_g_per_cm3": 3.83, "hydrostatic_bulk_modulus_GPa": 83.8, "bulk_modulus_bounds_GPa": [83.8, 87.5], "shear_modulus_bounds_GPa": [38.1, 40.4], "universal_anisotropy_index": 0.35, "bulk_over_shear_modulus": 2.18, "young_moduli_along_x_y_z_GPa": [91.3, 84.3, 96.5], "linear_compressibilities_along_x_y_z_per_TPa": [1.88, 5.66, 4.39], "longitudinal_sound_speed_km_per_s": 6.0, "transverse_sound_speed_km_per_s": 3.2, "mean_sound_speed_km_per_s": 3.58, "debye_temperature_K": 443, "minimum_lattice_thermal_conductivity_W_per_m_K": 1.2}, "structure": {"cell": {"a": 7.007, "b": 3.729, "c": 7.23, "beta": 118.41}, "sites": [["Sr", "2a", 0, 0, 0], ["Ca", "2b", 0, 0.2979, 0.5], ["O", "4c", 0.2297, -0.0021, 0.8198], ["O", "4c", 0.2503, 0.7996, 0.6507]], "relaxed_in": "r²SCAN", "starting_structure": "a calculated one from the Open Quantum Materials Database"}, "ground_state": {"method": "r²SCAN", "program": "dft", "energy_above_hull_meV_per_atom": 18, "magnetic_order": "none"}, "run_times": {"this_property": ["r²SCAN relaxation in a fixed cell for the elastic constants, 5 runs (6 atoms, 240 k-points): from 12 s (1 step) to 40 s (5 steps) on 4 vCPUs (AMD EPYC), summing to 2.6 min.", "r²SCAN relaxation in a fixed cell for the elastic constants, 4 runs (6 atoms, 240 k-points, 5 steps): 15 to 27 s each on 16 vCPUs (AMD EPYC), summing to 89 s.", "Together these used 34 vCPU-minutes."]}}